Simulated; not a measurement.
{"formula": "YSc2Fe", "space_group": "P2_1/m", "property": "Bader charges", "method": {"name": "r²SCAN, with Bader's analysis of the density", "program": "our DFT code", "known_error": "In our tests on over 100 crystals, our DFT code's and VASP's mean charges of an element differed by 0.01 e in the median, and by about 0.3 e at most, in perchlorates, where our DFT code's match a calculation with all the electrons."}, "notes": ["Sites are numbered by element in the order of the structure's list, and are given only where an element's atoms differ by 0.05 e or more.", "A Bader charge is not an oxidation state: in a salt it's usually smaller, and in an alloy it also counts how the atoms share the space.", "Our own script averages the atoms' charges, and gives any maximum of the density on a bond between two like atoms of a non-metal or metalloid to those atoms.", "Electrons between the atoms, as in an electride, count as an atom's unless the density has a maximum there.", "The remaining notes are on the crystal's structure and ground state.", "r²SCAN puts the magnetic metals Cr, Fe and Co too low in energy beside many of their compounds, so one that has been made can seem unstable, most of all where that element is among its competing phases.", "A non-collinear magnetic order, of which none was calculated, may be lower.", "r²SCAN can give a metal moments that are too large, or that the real one lacks, and can choose the wrong order."], "caution": "The crystal's structure or ground state is in some doubt; see the notes after the results.", "structure": {"cell": {"a": 5.895, "b": 8.528, "c": 7.368, "beta": 92.69}, "sites": [["Y", "2e", 0.1143, 0.25, 0.0297], ["Y", "2e", 0.3801, 0.25, 0.5398], ["Sc", "4f", 0.1542, 0.5635, 0.3439], ["Sc", "4f", 0.3716, 0.5596, 0.813], ["Fe", "2e", 0.5987, 0.25, 0.8896], ["Fe", "2e", 0.9307, 0.25, 0.3693]], "relaxed_in": "r²SCAN", "starting_structure": "a calculated one from the Alexandria database"}, "values": {"mean_charges_e": {"Y": 1.16, "Sc": 0.89, "Fe": -2.95}, "charges_of_unlike_sites_e": {"Y1": 1.23, "Y2": 1.09, "Sc1": 0.82, "Sc2": 0.97}, "mean_basin_volumes_Å3": {"Y": 20.5, "Sc": 17.7, "Fe": 36.7}}, "ground_state": {"method": "r²SCAN", "program": "our DFT code", "energy_above_hull_meV_per_atom": 142, "magnetic_order": "antiferromagnetic"}, "notes_on_the_results": {"notes": ["The remaining notes are on the crystal's structure and ground state.", "The crystal's relaxation began in space group Pnma with 16 atoms in the primitive cell, and didn't keep that symmetry.", "Against the structure on which the magnetic orders were first compared, the lowest one's relaxation strains the crystal by up to 2.8% and shifts atoms by up to 0.19 Å."]}, "run_times": {"this_property": ["Our DFT code, r²SCAN single point with Bader charges (32 atoms, 144 k-points, spin-polarised): 4.0 min on 16 vCPUs (AMD EPYC)."]}}